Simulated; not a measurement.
{"formula": "Cd2Sn2AsP3", "space_group": "C2", "property": "orbital make-up of the electronic states", "method": {"name": "r²SCAN+rVV10, with Löwdin's projections of the states", "program": "our DFT code", "known_error": "In our tests on 61 crystals, our DFT code and VASP agreed within 0.05 eV on a centre and 1 point on a share nine times in ten, but another choice of orbitals often changes a share by 10 to 60% of itself, and typically moves a centre by 0.1 eV, or by 0.3 for an early metal's d and 0.7 for a metal's p."}, "notes": ["Our DFT code projects the states on free atoms' orbitals, made orthogonal by Löwdin's method, and our own script averages over energy, so counts and shares are approximate.", "A shell's centre is the mean energy of the middle 80% of its filled states, over all its element's atoms, and its marks are the means around their 10% and 90% points. Its count includes its share of the bonds, so a formally empty shell has one too.", "In our tests against measurement (in arXiv:1505.05245 and arXiv:2007.11150), r²SCAN put the d states of Zn and Cd 1.6 to 3.2 eV too high.", "Energies are from the valence-band top, and states are counted down to −17 eV. A shell may have gaps between its marks, so its centre is a mean and needn't be a level. Weight in a distant band can pull a mark far out, and the centre too.", "The shares of the highest filled and the lowest empty state are means over any states that are degenerate with them. Those within 0.3 eV can differ, since a flatter band nearby can outweigh that state.", "These states are calculated without spin–orbit coupling, which would split Sn 5p."], "caution": "Some of these results are doubtful; see the notes after them.", "values": {"filled_shells": {"Cd 4d": {"electrons_per_atom": 10.0, "centre_eV": -8.42, "lower_mark_eV": -8.8, "upper_mark_eV": -8.0}, "Sn 5s": {"electrons_per_atom": 1.3, "centre_eV": -8.33, "lower_mark_eV": -12.0, "upper_mark_eV": -5.1}, "Sn 5p": {"electrons_per_atom": 2.2, "centre_eV": null, "lower_mark_eV": null, "upper_mark_eV": -1.8}, "As 4s": {"electrons_per_atom": 1.7, "centre_eV": -10.65, "lower_mark_eV": -12.0, "upper_mark_eV": -5.1}, "As 4p": {"electrons_per_atom": 4.0, "centre_eV": -2.44, "lower_mark_eV": -6.0, "upper_mark_eV": -0.7}, "P 3p": {"electrons_per_atom": 4.1, "centre_eV": -2.7, "lower_mark_eV": -6.3, "upper_mark_eV": -0.8}}, "shares_within_0.3_eV_of_the_valence_band_top_percent": {"P 3p": 64, "As 4p": 25, "Cd 4d": 3, "Sn 5p": 3, "the rest": 5}, "shares_within_0.3_eV_of_the_conduction_band_bottom_percent": {"Sn 5s": 23, "P 3p": 15, "As 4p": 7, "As 4s": 6, "Sn 5p": 1, "the rest": 48}, "shares_of_the_highest_filled_state_percent": {"P 3p": 67, "As 4p": 24, "Cd 4d": 4, "Sn 5p": 1, "the rest": 3}, "shares_of_the_lowest_empty_state_percent": {"Sn 5s": 26, "As 4s": 7, "P 3p": 6, "As 4p": 5, "the rest": 56}}, "structure": {"cell": {"a": 13.079, "b": 5.939, "c": 5.977, "beta": 116.97}, "sites": [["Cd", "4c", 0.1297, 0, 0.8697], ["Sn", "4c", 0.1256, 0.511, 0.3785], ["As", "2a", 0, 0.2561, 0], ["P", "2b", 0, 0.751, 0.5], ["P", "4c", 0.2505, 0.2596, 0.7409]], "relaxed_in": "r²SCAN+rVV10", "starting_structure": "a calculated one from the Open Quantum Materials Database"}, "ground_state": {"method": "r²SCAN+rVV10", "program": "our DFT code", "energy_above_hull_meV_per_atom": 2, "magnetic_order": "none"}, "notes_on_the_results": {"notes": ["Part of Sn 5p lies far down, among the s bands, which pull its lower mark down to −10.9 eV, and can pull its centre too, which comes out at −4.76 eV, so neither is given as a value.", "At the conduction-band bottom the band is so light that few k-points lie near it, so the shares within 0.3 eV of it may be off by 10 points.", "The rest of the states lies in shells that aren't named, such as most elements' outer s, or in no orbital, as between the atoms. At the conduction-band bottom it is so large that the named shells are a poor description. Most metals' empty p shells aren't projected on, so their neighbours' counts and shares take in part of that weight.", "The remaining notes are on the crystal's structure and ground state.", "At its size, the gap in r²SCAN+rVV10 is typically 20 to 40% too narrow, by our tests, and can be under half the real one."]}, "run_times": {"this_property": ["Our DFT code, r²SCAN+rVV10 single point with density of states (8 atoms, 6×6×6 k-mesh, 11×11×11 k-mesh for the density of states): 46 s on 16 vCPUs (AMD EPYC)."]}}